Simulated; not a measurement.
{"formula": "BaCuP2O7", "space_group": "P-1", "property": "electric field gradients and quadrupole couplings", "method": {"name": "r²SCAN+U (U = 3 eV on Cu)", "program": "dft", "known_error": "In our tests on 74 crystals, none a known magnet or with a U, 83 quadrupole couplings lay typically 10% from the measured ones, but small ones can be far off, and in four salts with nearly degenerate d orbitals Fe's Mössbauer splittings were mostly 1.6 to 3 times too large."}, "notes": ["The gradients are for atoms at rest. Vzz is the tensor's principal value of largest size. A coupling is the size of eQVzz/h, for the isotope's tabulated quadrupole moment Q (Stone, IAEA, INDC(NDS)-0833, 2021). A site's number counts its element's sites in the structure's order.", "The gradients are those of the magnetic state, whose order, uneven filling of the orbitals or slight distortion can give a site a gradient or an asymmetry that the structure's symmetry forbids. Where it makes a site's atoms differ, the largest is given. An NQR line leaves out the hyperfine field of that order, which would split it.", "The remaining notes are on the crystal's structure and ground state.", "In our tests on ten oxides and oxychlorides of divalent Cu, the gap in r²SCAN with a U missed measured ones by 0.4 eV on average, and was from 1.0 too narrow to 0.4 too wide.", "r²SCAN+U can choose the wrong magnetic order, or give one to a crystal that really has none."], "caution": "The crystal's structure or ground state is in some doubt; see the notes after the results.", "structure": {"cell": {"a": 5.232, "b": 7.408, "c": 7.597, "alpha": 77.09, "beta": 91.39, "gamma": 84.3}, "sites": [["Ba", "2i", 0.3053, 0.2766, 0.0724], ["Cu", "2i", 0.3198, 0.1416, 0.598], ["P", "2i", 0.211, 0.6888, 0.5984], ["P", "2i", 0.1894, 0.7665, 0.217], ["O", "2i", -0.0712, 0.8815, 0.2111], ["O", "2i", -0.0633, 0.781, 0.6019], ["O", "2i", 0.2822, 0.5232, 0.7493], ["O", "2i", 0.2262, 0.6212, 0.4102], ["O", "2i", 0.2015, 0.6559, 0.0727], ["O", "2i", 0.4127, 0.8885, 0.205], ["O", "2i", 0.408, 0.8336, 0.5847]], "relaxed_in": "r²SCAN+U (U = 3 eV on Cu)", "starting_structure": "a calculated one from the Open Quantum Materials Database"}, "values": {"sites": {"Ba": {"Vzz_1e21_V_per_m2": -8.71, "asymmetry": 0.33, "isotope": "137Ba", "quadrupole_coupling_size_MHz": 49.7, "highest_NQR_line_MHz": 25.3}, "Cu": {"Vzz_1e21_V_per_m2": -18.5, "asymmetry": 0.06, "Vzz_axis": "along b", "isotope": "63Cu", "quadrupole_coupling_size_MHz": 98.3, "highest_NQR_line_MHz": 49.2}, "P1": {"Vzz_1e21_V_per_m2": 5.87, "asymmetry": 0.62}, "P2": {"Vzz_1e21_V_per_m2": 5.41, "asymmetry": 0.35}, "O1": {"Vzz_1e21_V_per_m2": 8.95, "asymmetry": 0.54, "isotope": "17O", "quadrupole_coupling_size_MHz": 5.54, "highest_NQR_line_MHz": 1.58}, "O2": {"Vzz_1e21_V_per_m2": 9.5, "asymmetry": 0.55, "isotope": "17O", "quadrupole_coupling_size_MHz": 5.88, "highest_NQR_line_MHz": 1.67}, "O3": {"Vzz_1e21_V_per_m2": 7.97, "asymmetry": 0.25, "isotope": "17O", "quadrupole_coupling_size_MHz": 4.93, "highest_NQR_line_MHz": 1.46}, "O4": {"Vzz_1e21_V_per_m2": 12.1, "asymmetry": 0.67, "isotope": "17O", "quadrupole_coupling_size_MHz": 7.46, "highest_NQR_line_MHz": 2.09}, "O5": {"Vzz_1e21_V_per_m2": 7.72, "asymmetry": 0.13, "isotope": "17O", "quadrupole_coupling_size_MHz": 4.78, "highest_NQR_line_MHz": 1.43}, "O6": {"Vzz_1e21_V_per_m2": 8.82, "asymmetry": 0.56, "isotope": "17O", "quadrupole_coupling_size_MHz": 5.46, "highest_NQR_line_MHz": 1.55}, "O7": {"Vzz_1e21_V_per_m2": 8.66, "asymmetry": 0.72, "isotope": "17O", "quadrupole_coupling_size_MHz": 5.36, "highest_NQR_line_MHz": 1.49}}}, "ground_state": {"method": "r²SCAN+U", "program": "dft", "energy_above_hull_meV_per_atom": 0, "magnetic_order": "antiferromagnetic"}, "notes_on_the_results": {"notes": ["By Löwdin's projections, Cu's d orbitals hold 9.22 electrons, and dxy + dx²−y² − (dxz + dyz)/2 − dz² is −0.71, with z along the axis of Vzz. These counts move charge from anions to cations, so they compare only between sites with like neighbours, and to about 0.03 electron. A positive imbalance makes Vzz more positive, but uneven p orbitals, which aren't counted, often outweigh it.", "The remaining notes are on the crystal's structure and ground state.", "The crystal's relaxation moved far from the starting structure.", "The electrons with a U may settle in several states, and this is the lowest that a search found in this cell."]}, "run_times": {"this_property": ["r²SCAN+U single point with electric field gradients (44 atoms, 72 k-points, spin-polarised): 77 s on 16 vCPUs (AMD EPYC).", "r²SCAN+U single point (44 atoms, 72 k-points, spin-polarised): 97 s on 16 vCPUs (AMD EPYC).", "Together these used 46 vCPU-minutes."]}}